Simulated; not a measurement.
{"material": "amorphous Zr₀.₉Al₀.₁O₁.₉₅ on GaN", "family": "amorphous insulators on GaN and silicon carbide", "design": {"channel": "GaN", "host": "Zr", "guest": "Al", "share": 0.1, "nitrogen": 0}, "what": "one periodic stack of amorphous Zr₀.₉Al₀.₁O₁.₉₅ and GaN(0001), with two interfaces", "formula": "Al4Ga120Zr33H18N120O81", "method": "Quenched from the melt with the learned potential PET-MAD, and partly relaxed in r²SCAN with the channel's inner planes held. The barriers use this stack's line-up, HSE06 edges for the channel, and dielectric-dependent PBE0 edges for the vibrating glass. The channel is two mirrored halves, whose backs are capped with hydrogen and face each other across a gap.", "check_against_measurements": {"summary": "Barriers for holes were compared with 18 photoemission values from three groups, mostly of simple oxides on GaN. A change of insulator within one group's values was 0.63 eV off, against 1.03 eV for predicting no change, but among the metal oxides alone it was hardly better than predicting no change. Barriers for electrons failed the same check (1.6 eV off, no better than no change), and oxynitrides, the interface's own dipole and the other properties are unchecked.", "properties": {"barrier for holes": {"bar": "missed, with an error in a change of 0.63 eV, where 0.5 was allowed and predicting no change gives 1.03", "least_change_taken_as_resolved": "0.65 eV"}}, "failed": {"barrier for electrons": "an error in a change of 1.63 eV, against a bar of 0.50 and 1.60 for predicting no change"}}, "known_limit": "Against 12 measured cases on GaN and SiC, ten of this method's conduction edges were within about 0.8 eV, as often high as low. MgO's was about 3 eV too low, and that of an oxide of Al and Ti 1.5 eV too high. So a change in the barrier for electrons between insulators was no better than predicting none.", "caveats": ["By our own rule, a cell is partly crystallised if its cations' strongest Bragg peak is over half a perfect crystal's. Glassy ones have 0.15 to 0.4 of it, and some lie between.", "The hybrid's gaps of these glasses can miss those of real films by about 2 eV either way. Silica's is 9.9 eV against a measured 8.9 (Afanas'ev and Stesmans, 2000), and MgO's barriers on GaN are 2.3 eV for holes and 0.1 for electrons, against a measured 1.2 and 2.8 (Supardan and colleagues, 2019)."], "against_photoemission": "This very pair wasn't compared. In the check's ZrO₂ on GaN, the insulator's conduction edge over the channel's valence edge is 0.32 eV below one group's measured value, and the barrier for holes is 0.75 eV above one group's measured value. This design may miss by another amount.", "quench_ps": 13.8, "partly_crystallised": false, "strongest_bragg_peak_of_the_cations": 0.278, "barriers_ev": {"electrons": 1.552, "holes": 0.939}, "r2scan_gap_at_one_k_point_ev": 2.147, "largest_force_left_ev_angstrom": 0.075, "structure_from_learned_potential": {"lattice_angstrom": [[9.567, 5.524, 0.0], [-9.567, 5.524, 0.0], [0.0, 0.0, 44.644]], "sites_fractional": [["Ga", 0.9993, 0.5024, 0.6285], ["Ga", 0.1694, 0.8342, 0.6284], ["Ga", 0.9968, 0.0021, 0.6275], ["Ga", 0.1702, 0.3336, 0.6274], ["Ga", 0.3326, 0.6643, 0.6271], ["Ga", 0.3305, 0.1641, 0.6286], ["Ga", 0.5029, 0.5039, 0.6279], ["Ga", 0.6683, 0.8373, 0.6268], ["Ga", 0.5012, 0.0048, 0.6282], ["Ga", 0.67, 0.3347, 0.63], ["Ga", 0.8329, 0.6666, 0.6277], ["Ga", 0.8315, 0.1657, 0.6291], ["N", 0.1665, 0.6665, 0.6136], ["N", 0.3333, 0.0006, 0.6135], ["N", 0.1662, 0.1656, 0.6133], ["N", 0.3354, 0.4999, 0.613], ["N", 0.4985, 0.8351, 0.6148], ["N", 0.5005, 0.3331, 0.6161], ["N", 0.6681, 0.6693, 0.6132], ["N", 0.8332, 0.0031, 0.6126], ["N", 0.6683, 0.1696, 0.6138], ["N", 0.833, 0.5005, 0.6137], ["N", 0.0013, 0.8351, 0.6153], ["N", 0.0008, 0.3344, 0.6158], ["Ga", 0.1664, 0.6666, 0.5701], ["Ga", 0.3334, 0.0001, 0.5702], ["Ga", 0.1668, 0.1664, 0.57], ["Ga", 0.3338, 0.4999, 0.5698], ["Ga", 0.4998, 0.8339, 0.5704], ["Ga", 0.5003, 0.3331, 0.5711], ["Ga", 0.6669, 0.6669, 0.5699], ["Ga", 0.8335, 0.0008, 0.5697], ["Ga", 0.6672, 0.1673, 0.5704], ["Ga", 0.833, 0.4996, 0.5703], ["Ga", 0.0004, 0.8337, 0.5707], ["Ga", 0.9998, 0.3333, 0.5709], ["N", 0.0, 0.5, 0.556], ["N", 0.1667, 0.8333, 0.556], ["N", 0.0, 0.0, 0.556], ["N", 0.1667, 0.3333, 0.556], ["N", 0.3333, 0.6667, 0.556], ["N", 0.3333, 0.1667, 0.556], ["N", 0.5, 0.5, 0.556], ["N", 0.6667, 0.8333, 0.556], ["N", 0.5, 0.0, 0.556], ["N", 0.6667, 0.3333, 0.556], ["N", 0.8333, 0.6667, 0.556], ["N", 0.8333, 0.1667, 0.556], ["Ga", 0.0, 0.5, 0.5121], ["Ga", 0.1667, 0.8333, 0.5121], ["Ga", 0.0, 0.0, 0.5121], ["Ga", 0.1667, 0.3333, 0.5121], ["Ga", 0.3333, 0.6667, 0.5121], ["Ga", 0.3333, 0.1667, 0.5121], ["Ga", 0.5, 0.5, 0.5121], ["Ga", 0.6667, 0.8333, 0.5121], ["Ga", 0.5, 0.0, 0.5121], ["Ga", 0.6667, 0.3333, 0.5121], ["Ga", 0.8333, 0.6667, 0.5121], ["Ga", 0.8333, 0.1667, 0.5121], ["N", 0.1667, 0.6667, 0.4978], ["N", 0.3333, 1.0, 0.4978], ["N", 0.1667, 0.1667, 0.4978], ["N", 0.3333, 0.5, 0.4978], ["N", 0.5, 0.8333, 0.4978], ["N", 0.5, 0.3333, 0.4978], ["N", 0.6667, 0.6667, 0.4978], ["N", 0.8333, 1.0, 0.4978], ["N", 0.6667, 0.1667, 0.4978], ["N", 0.8333, 0.5, 0.4978], ["N", 0.0, 0.8333, 0.4978], ["N", 1.0, 0.3333, 0.4978], ["Ga", 0.1667, 0.6667, 0.4539], ["Ga", 0.3333, 1.0, 0.4539], ["Ga", 0.1667, 0.1667, 0.4539], ["Ga", 0.3333, 0.5, 0.4539], ["Ga", 0.5, 0.8333, 0.4539], ["Ga", 0.5, 0.3333, 0.4539], ["Ga", 0.6667, 0.6667, 0.4539], ["Ga", 0.8333, 1.0, 0.4539], ["Ga", 0.6667, 0.1667, 0.4539], ["Ga", 0.8333, 0.5, 0.4539], ["Ga", 0.0, 0.8333, 0.4539], ["Ga", 1.0, 0.3333, 0.4539], ["N", 0.0, 0.5, 0.4396], ["N", 0.1667, 0.8333, 0.4396], ["N", 0.0, 0.0, 0.4396], ["N", 0.1667, 0.3333, 0.4396], ["N", 0.3333, 0.6667, 0.4396], ["N", 0.3333, 0.1667, 0.4396], ["N", 0.5, 0.5, 0.4396], ["N", 0.6667, 0.8333, 0.4396], ["N", 0.5, 0.0, 0.4396], ["N", 0.6667, 0.3333, 0.4396], ["N", 0.8333, 0.6667, 0.4396], ["N", 0.8333, 0.1667, 0.4396], ["Ga", 0.0, 0.5, 0.3958], ["Ga", 0.1667, 0.8333, 0.3958], ["Ga", 0.0, 0.0, 0.3958], ["Ga", 0.1667, 0.3333, 0.3958], ["Ga", 0.3333, 0.6667, 0.3958], ["Ga", 0.3333, 0.1667, 0.3958], ["Ga", 0.5, 0.5, 0.3958], ["Ga", 0.6667, 0.8333, 0.3958], ["Ga", 0.5, 0.0, 0.3958], ["Ga", 0.6667, 0.3333, 0.3958], ["Ga", 0.8333, 0.6667, 0.3958], ["Ga", 0.8333, 0.1667, 0.3958], ["N", 0.1667, 0.6667, 0.3814], ["N", 0.3333, 1.0, 0.3814], ["N", 0.1667, 0.1667, 0.3814], ["N", 0.3333, 0.5, 0.3814], ["N", 0.5, 0.8333, 0.3814], ["N", 0.5, 0.3333, 0.3814], ["N", 0.6667, 0.6667, 0.3814], ["N", 0.8333, 1.0, 0.3814], ["N", 0.6667, 0.1667, 0.3814], ["N", 0.8333, 0.5, 0.3814], ["N", 0.0, 0.8333, 0.3814], ["N", 1.0, 0.3333, 0.3814], ["H", 0.3333, 1.0, 0.3586], ["H", 0.1667, 0.1667, 0.3586], ["H", 0.3333, 0.5, 0.3586], ["H", 0.5, 0.8333, 0.3586], ["H", 0.6667, 0.6667, 0.3586], ["H", 0.6667, 0.1667, 0.3586], ["H", 0.8333, 0.5, 0.3586], ["H", 0.0, 0.8333, 0.3586], ["H", 1.0, 0.3333, 0.3586], ["Ga", 0.9966, 0.4963, 0.0005], ["Ga", 0.1723, 0.8312, 0.9994], ["Ga", 0.9981, 0.9963, 0.9995], ["Ga", 0.1611, 0.3271, 0.9986], ["Ga", 0.3327, 0.6628, 0.9995], ["Ga", 0.3318, 0.1646, 0.0005], ["Ga", 0.4996, 0.4944, 0.9974], ["Ga", 0.6681, 0.829, 0.9984], ["Ga", 0.5028, 0.9972, 0.0015], ["Ga", 0.6609, 0.331, 0.0015], ["Ga", 0.8317, 0.6629, 0.0002], ["Ga", 0.8346, 0.1644, 0.002], ["N", 0.1664, 0.6642, 0.0141], ["N", 0.3349, 0.9985, 0.0143], ["N", 0.1641, 0.1636, 0.0139], ["N", 0.3307, 0.4952, 0.0125], ["N", 0.5005, 0.8278, 0.0139], ["N", 0.4952, 0.329, 0.0155], ["N", 0.6644, 0.6618, 0.014], ["N", 0.833, 0.9956, 0.0145], ["N", 0.667, 0.1654, 0.0149], ["N", 0.8304, 0.4961, 0.0146], ["N", 0.0037, 0.8313, 0.0131], ["N", 0.9995, 0.3323, 0.0151], ["Ga", 0.167, 0.6667, 0.058], ["Ga", 0.3335, 0.0, 0.0582], ["Ga", 0.1663, 0.1666, 0.0578], ["Ga", 0.3334, 0.4991, 0.057], ["Ga", 0.5004, 0.832, 0.0579], ["Ga", 0.4993, 0.3333, 0.0584], ["Ga", 0.6658, 0.6656, 0.0575], ["Ga", 0.8331, 0.9987, 0.0581], ["Ga", 0.6668, 0.1668, 0.0585], ["Ga", 0.8331, 0.4996, 0.0582], ["Ga", 0.0008, 0.8333, 0.0576], ["Ga", 0.0005, 0.3336, 0.0584], ["N", 0.0, 0.5, 0.0725], ["N", 0.1667, 0.8333, 0.0725], ["N", 0.0, 0.0, 0.0725], ["N", 0.1667, 0.3333, 0.0725], ["N", 0.3333, 0.6667, 0.0725], ["N", 0.3333, 0.1667, 0.0725], ["N", 0.5, 0.5, 0.0725], ["N", 0.6667, 0.8333, 0.0725], ["N", 0.5, 0.0, 0.0725], ["N", 0.6667, 0.3333, 0.0725], ["N", 0.8333, 0.6667, 0.0725], ["N", 0.8333, 0.1667, 0.0725], ["Ga", 0.0, 0.5, 0.1163], ["Ga", 0.1667, 0.8333, 0.1163], ["Ga", 0.0, 0.0, 0.1163], ["Ga", 0.1667, 0.3333, 0.1163], ["Ga", 0.3333, 0.6667, 0.1163], ["Ga", 0.3333, 0.1667, 0.1163], ["Ga", 0.5, 0.5, 0.1163], ["Ga", 0.6667, 0.8333, 0.1163], ["Ga", 0.5, 0.0, 0.1163], ["Ga", 0.6667, 0.3333, 0.1163], ["Ga", 0.8333, 0.6667, 0.1163], ["Ga", 0.8333, 0.1667, 0.1163], ["N", 0.1667, 0.6667, 0.1307], ["N", 0.3333, 1.0, 0.1307], ["N", 0.1667, 0.1667, 0.1307], ["N", 0.3333, 0.5, 0.1307], ["N", 0.5, 0.8333, 0.1307], ["N", 0.5, 0.3333, 0.1307], ["N", 0.6667, 0.6667, 0.1307], ["N", 0.8333, 1.0, 0.1307], ["N", 0.6667, 0.1667, 0.1307], ["N", 0.8333, 0.5, 0.1307], ["N", 0.0, 0.8333, 0.1307], ["N", 1.0, 0.3333, 0.1307], ["Ga", 0.1667, 0.6667, 0.1745], ["Ga", 0.3333, 1.0, 0.1745], ["Ga", 0.1667, 0.1667, 0.1745], ["Ga", 0.3333, 0.5, 0.1745], ["Ga", 0.5, 0.8333, 0.1745], ["Ga", 0.5, 0.3333, 0.1745], ["Ga", 0.6667, 0.6667, 0.1745], ["Ga", 0.8333, 1.0, 0.1745], ["Ga", 0.6667, 0.1667, 0.1745], ["Ga", 0.8333, 0.5, 0.1745], ["Ga", 0.0, 0.8333, 0.1745], ["Ga", 1.0, 0.3333, 0.1745], ["N", 0.0, 0.5, 0.1889], ["N", 0.1667, 0.8333, 0.1889], ["N", 0.0, 0.0, 0.1889], ["N", 0.1667, 0.3333, 0.1889], ["N", 0.3333, 0.6667, 0.1889], ["N", 0.3333, 0.1667, 0.1889], ["N", 0.5, 0.5, 0.1889], ["N", 0.6667, 0.8333, 0.1889], ["N", 0.5, 0.0, 0.1889], ["N", 0.6667, 0.3333, 0.1889], ["N", 0.8333, 0.6667, 0.1889], ["N", 0.8333, 0.1667, 0.1889], ["Ga", 0.0, 0.5, 0.2327], ["Ga", 0.1667, 0.8333, 0.2327], ["Ga", 0.0, 0.0, 0.2327], ["Ga", 0.1667, 0.3333, 0.2327], ["Ga", 0.3333, 0.6667, 0.2327], ["Ga", 0.3333, 0.1667, 0.2327], ["Ga", 0.5, 0.5, 0.2327], ["Ga", 0.6667, 0.8333, 0.2327], ["Ga", 0.5, 0.0, 0.2327], ["Ga", 0.6667, 0.3333, 0.2327], ["Ga", 0.8333, 0.6667, 0.2327], ["Ga", 0.8333, 0.1667, 0.2327], ["N", 0.1667, 0.6667, 0.247], ["N", 0.3333, 1.0, 0.247], ["N", 0.1667, 0.1667, 0.247], ["N", 0.3333, 0.5, 0.247], ["N", 0.5, 0.8333, 0.247], ["N", 0.5, 0.3333, 0.247], ["N", 0.6667, 0.6667, 0.247], ["N", 0.8333, 1.0, 0.247], ["N", 0.6667, 0.1667, 0.247], ["N", 0.8333, 0.5, 0.247], ["N", 0.0, 0.8333, 0.247], ["N", 1.0, 0.3333, 0.247], ["H", 0.3333, 1.0, 0.2699], ["H", 0.1667, 0.1667, 0.2699], ["H", 0.3333, 0.5, 0.2699], ["H", 0.5, 0.8333, 0.2699], ["H", 0.6667, 0.6667, 0.2699], ["H", 0.6667, 0.1667, 0.2699], ["H", 0.8333, 0.5, 0.2699], ["H", 0.0, 0.8333, 0.2699], ["H", 1.0, 0.3333, 0.2699], ["O", 0.2954, 0.1293, 0.6698], ["Zr", 0.6853, 0.6978, 0.695], ["O", 0.5024, 0.9373, 0.7888], ["O", 0.9983, 0.5304, 0.6699], ["O", 0.432, 0.3337, 0.9035], ["O", 0.1023, 0.6093, 0.9066], ["O", 0.8054, 0.1399, 0.6702], ["Zr", 0.6661, 0.1682, 0.9362], ["O", 0.7784, 0.1611, 0.7735], ["Zr", 0.6656, 0.1629, 0.6997], ["O", 0.1695, 0.3822, 0.7911], ["O", 0.0313, 0.307, 0.9011], ["Zr", 0.7692, 0.7614, 0.9263], ["O", 0.9072, 0.5469, 0.7927], ["O", 0.3176, 0.6708, 0.9568], ["O", 0.6787, 0.9951, 0.7208], ["O", 0.1478, 0.3578, 0.8467], ["Zr", 0.5648, 0.5014, 0.8806], ["O", 0.6166, 0.401, 0.7708], ["Zr", 0.0296, 0.199, 0.8169], ["Zr", 0.3437, 0.4954, 0.6961], ["O", 0.8271, 0.7791, 0.8501], ["O", 0.1245, 0.124, 0.9064], ["Al", 0.3676, 0.8412, 0.9422], ["O", 0.8795, 0.2369, 0.8324], ["Zr", 0.8441, 0.2901, 0.8754], ["O", 0.5134, 0.9839, 0.9599], ["O", 0.3084, 0.627, 0.6681], ["O", 0.1967, 0.83, 0.6695], ["O", 0.2202, 0.9659, 0.8907], ["O", 0.3444, 0.8265, 0.7176], ["Zr", 0.232, 0.3099, 0.8827], ["O", 0.1939, 0.5128, 0.7203], ["O", 0.5062, 0.6923, 0.8284], ["O", 0.3031, 0.6233, 0.8628], ["O", 0.4988, 0.1482, 0.9143], ["O", 0.6515, 0.806, 0.7697], ["O", 0.266, 0.3217, 0.724], ["O", 0.3957, 0.4174, 0.8492], ["O", 0.5926, 0.6949, 0.8936], ["Zr", 0.1751, 0.6628, 0.6954], ["Zr", 0.497, 0.8387, 0.7494], ["Zr", 0.1464, 0.6711, 0.8621], ["O", 0.8263, 0.1573, 0.9608], ["O", 0.5031, 0.0417, 0.6688], ["O", 0.6601, 0.4675, 0.845], ["Zr", 0.4266, 0.059, 0.8737], ["O", 0.6263, 0.2365, 0.8051], ["Al", 0.4765, 0.3078, 0.9414], ["O", 0.6538, 0.9319, 0.8474], ["O", 0.4022, 0.178, 0.8464], ["O", 0.205, 0.328, 0.6681], ["O", 0.0248, 0.6389, 0.7263], ["O", 0.8033, 0.3701, 0.9126], ["Zr", 0.1056, 0.3283, 0.7484], ["Zr", 0.3127, 0.5174, 0.8219], ["O", 0.7376, 0.571, 0.9062], ["O", 0.0754, 0.0859, 0.8448], ["Zr", 0.6084, 0.5749, 0.7643], ["Zr", 0.3396, 0.9991, 0.6985], ["O", 0.8422, 0.6606, 0.9592], ["Zr", 0.4934, 0.7851, 0.8721], ["O", 0.6269, 0.306, 0.9605], ["O", 0.8316, 0.0089, 0.8049], ["O", 0.9507, 0.8867, 0.7693], ["O", 0.4956, 0.4612, 0.958], ["O", 0.3647, 0.88, 0.8439], ["O", 0.3236, 0.1594, 0.9581], ["Al", 0.3294, 0.8243, 0.8048], ["O", 0.6928, 0.8529, 0.6675], ["Zr", 0.0971, 0.6216, 0.7708], ["O", 0.5093, 0.6405, 0.7245], ["Zr", 0.8515, 0.9908, 0.7563], ["O", 0.4428, 0.4742, 0.7912], ["O", 0.1862, 0.6408, 0.816], ["O", 0.0514, 0.779, 0.8471], ["O", 0.0004, 0.5057, 0.9591], ["O", 0.692, 0.8232, 0.958], ["O", 0.3099, 0.1658, 0.7892], ["Zr", 0.7109, 0.8103, 0.819], ["O", 0.9914, 0.4175, 0.7604], ["O", 0.7719, 0.1189, 0.9052], ["O", 0.74, 0.657, 0.7988], ["O", 0.0536, 0.1431, 0.7723], ["O", 0.0066, 0.9992, 0.9573], ["Zr", 0.1568, 0.9997, 0.7695], ["O", 0.9408, 0.5069, 0.8568], ["Zr", 0.167, 0.9906, 0.934], ["Zr", 0.8541, 0.6126, 0.8316], ["O", 0.1912, 0.0254, 0.724], ["O", 0.4979, 0.1124, 0.7248], ["O", 0.6445, 0.1628, 0.86], ["O", 0.2015, 0.8479, 0.7824], ["O", 0.9826, 0.0286, 0.6684], ["Zr", 0.8374, 0.5135, 0.699], ["O", 0.9741, 0.1499, 0.7194], ["O", 0.1194, 0.3146, 0.9577], ["O", 0.8666, 0.9411, 0.9017], ["O", 0.8246, 0.8763, 0.7161], ["O", 0.9838, 0.7966, 0.9136], ["Zr", 0.1652, 0.488, 0.9331], ["O", 0.5136, 0.537, 0.6691], ["O", 0.8135, 0.6493, 0.6691], ["O", 0.7739, 0.3412, 0.7255], ["O", 0.3032, 0.4763, 0.9076], ["O", 0.219, 0.8568, 0.9564], ["O", 0.7013, 0.3418, 0.6711], ["Al", 0.8231, 0.0059, 0.6902], ["Zr", 0.6789, 0.0895, 0.8171], ["Zr", 0.478, 0.3093, 0.811], ["O", 0.7232, 0.5777, 0.7245], ["Zr", 0.9446, 0.1267, 0.9278], ["O", 0.4158, 0.8619, 0.9039], ["Zr", 0.1492, 0.1516, 0.6951], ["Zr", 0.7728, 0.343, 0.772], ["O", 0.3205, 0.6927, 0.7706], ["Zr", 0.9135, 0.5764, 0.9271], ["Zr", 0.0158, 0.9231, 0.8727]]}, "structure_after_r2scan": {"lattice_angstrom": [[9.567, 5.524, 0.0], [-9.567, 5.524, 0.0], [0.0, 0.0, 44.644]], "sites_fractional": [["Ga", 0.0008, 0.5032, 0.6288], ["Ga", 0.1707, 0.8352, 0.629], ["Ga", 0.9974, 0.0029, 0.6281], ["Ga", 0.1717, 0.3349, 0.628], ["Ga", 0.3341, 0.6651, 0.6279], ["Ga", 0.3314, 0.1652, 0.6291], ["Ga", 0.504, 0.5048, 0.6282], ["Ga", 0.6693, 0.8379, 0.6273], ["Ga", 0.5016, 0.0064, 0.6285], ["Ga", 0.6712, 0.3359, 0.6298], ["Ga", 0.834, 0.6673, 0.6278], ["Ga", 0.8329, 0.1666, 0.6289], ["N", 0.1683, 0.668, 0.6141], ["N", 0.334, 0.0017, 0.6138], ["N", 0.167, 0.1666, 0.6137], ["N", 0.3365, 0.5011, 0.6133], ["N", 0.4995, 0.8364, 0.6152], ["N", 0.5012, 0.3338, 0.6161], ["N", 0.6694, 0.6705, 0.6134], ["N", 0.8341, 0.0036, 0.6128], ["N", 0.6691, 0.17, 0.614], ["N", 0.8348, 0.5016, 0.6137], ["N", 0.0028, 0.8363, 0.6156], ["N", 0.0023, 0.3354, 0.6158], ["Ga", 0.1667, 0.6669, 0.5704], ["Ga", 0.3334, 0.0003, 0.5704], ["Ga", 0.1669, 0.1665, 0.5703], ["Ga", 0.3338, 0.5001, 0.57], ["Ga", 0.4998, 0.834, 0.5707], ["Ga", 0.5003, 0.3332, 0.5712], ["Ga", 0.6671, 0.6671, 0.5701], ["Ga", 0.8336, 0.0008, 0.5698], ["Ga", 0.6671, 0.1673, 0.5705], ["Ga", 0.8333, 0.4999, 0.5703], ["Ga", 0.0006, 0.8339, 0.5709], ["Ga", 0.0002, 0.3335, 0.571], ["N", 0.0, 0.5, 0.556], ["N", 0.1667, 0.8333, 0.556], ["N", 0.0, 0.0, 0.556], ["N", 0.1667, 0.3333, 0.556], ["N", 0.3333, 0.6667, 0.556], ["N", 0.3333, 0.1667, 0.556], ["N", 0.5, 0.5, 0.556], ["N", 0.6667, 0.8333, 0.556], ["N", 0.5, 0.0, 0.556], ["N", 0.6667, 0.3333, 0.556], ["N", 0.8333, 0.6667, 0.556], ["N", 0.8333, 0.1667, 0.556], ["Ga", 0.0, 0.5, 0.5121], ["Ga", 0.1667, 0.8333, 0.5121], ["Ga", 0.0, 0.0, 0.5121], ["Ga", 0.1667, 0.3333, 0.5121], ["Ga", 0.3333, 0.6667, 0.5121], ["Ga", 0.3333, 0.1667, 0.5121], ["Ga", 0.5, 0.5, 0.5121], ["Ga", 0.6667, 0.8333, 0.5121], ["Ga", 0.5, 0.0, 0.5121], ["Ga", 0.6667, 0.3333, 0.5121], ["Ga", 0.8333, 0.6667, 0.5121], ["Ga", 0.8333, 0.1667, 0.5121], ["N", 0.1667, 0.6667, 0.4978], ["N", 0.3333, 1.0, 0.4978], ["N", 0.1667, 0.1667, 0.4978], ["N", 0.3333, 0.5, 0.4978], ["N", 0.5, 0.8333, 0.4978], ["N", 0.5, 0.3333, 0.4978], ["N", 0.6667, 0.6667, 0.4978], ["N", 0.8333, 1.0, 0.4978], ["N", 0.6667, 0.1667, 0.4978], ["N", 0.8333, 0.5, 0.4978], ["N", 0.0, 0.8333, 0.4978], ["N", 1.0, 0.3333, 0.4978], ["Ga", 0.1667, 0.6667, 0.4539], ["Ga", 0.3333, 1.0, 0.4539], ["Ga", 0.1667, 0.1667, 0.4539], ["Ga", 0.3333, 0.5, 0.4539], ["Ga", 0.5, 0.8333, 0.4539], ["Ga", 0.5, 0.3333, 0.4539], ["Ga", 0.6667, 0.6667, 0.4539], ["Ga", 0.8333, 1.0, 0.4539], ["Ga", 0.6667, 0.1667, 0.4539], ["Ga", 0.8333, 0.5, 0.4539], ["Ga", 0.0, 0.8333, 0.4539], ["Ga", 1.0, 0.3333, 0.4539], ["N", 0.0, 0.5, 0.4396], ["N", 0.1667, 0.8333, 0.4396], ["N", 0.0, 0.0, 0.4396], ["N", 0.1667, 0.3333, 0.4396], ["N", 0.3333, 0.6667, 0.4396], ["N", 0.3333, 0.1667, 0.4396], ["N", 0.5, 0.5, 0.4396], ["N", 0.6667, 0.8333, 0.4396], ["N", 0.5, 0.0, 0.4396], ["N", 0.6667, 0.3333, 0.4396], ["N", 0.8333, 0.6667, 0.4396], ["N", 0.8333, 0.1667, 0.4396], ["Ga", 0.0, 0.5, 0.3958], ["Ga", 0.1667, 0.8333, 0.3958], ["Ga", 0.0, 0.0, 0.3958], ["Ga", 0.1667, 0.3333, 0.3958], ["Ga", 0.3333, 0.6667, 0.3958], ["Ga", 0.3333, 0.1667, 0.3958], ["Ga", 0.5, 0.5, 0.3958], ["Ga", 0.6667, 0.8333, 0.3958], ["Ga", 0.5, 0.0, 0.3958], ["Ga", 0.6667, 0.3333, 0.3958], ["Ga", 0.8333, 0.6667, 0.3958], ["Ga", 0.8333, 0.1667, 0.3958], ["N", 0.1667, 0.6667, 0.3814], ["N", 0.3333, 1.0, 0.3814], ["N", 0.1667, 0.1667, 0.3814], ["N", 0.3333, 0.5, 0.3814], ["N", 0.5, 0.8333, 0.3814], ["N", 0.5, 0.3333, 0.3814], ["N", 0.6667, 0.6667, 0.3814], ["N", 0.8333, 1.0, 0.3814], ["N", 0.6667, 0.1667, 0.3814], ["N", 0.8333, 0.5, 0.3814], ["N", 0.0, 0.8333, 0.3814], ["N", 1.0, 0.3333, 0.3814], ["H", 0.3333, 1.0, 0.3586], ["H", 0.1667, 0.1667, 0.3586], ["H", 0.3333, 0.5, 0.3586], ["H", 0.5, 0.8333, 0.3586], ["H", 0.6667, 0.6667, 0.3586], ["H", 0.6667, 0.1667, 0.3586], ["H", 0.8333, 0.5, 0.3586], ["H", 0.0, 0.8333, 0.3586], ["H", 1.0, 0.3333, 0.3586], ["Ga", 0.9959, 0.4982, 0.9996], ["Ga", 0.1712, 0.8327, 0.9996], ["Ga", 0.9971, 0.9979, 1.0], ["Ga", 0.1606, 0.3292, 0.9984], ["Ga", 0.3321, 0.6638, 0.9994], ["Ga", 0.3324, 0.1672, 0.0004], ["Ga", 0.4993, 0.4944, 0.9968], ["Ga", 0.6676, 0.8307, 0.9993], ["Ga", 0.502, 0.9987, 0.0018], ["Ga", 0.6604, 0.3318, 0.0013], ["Ga", 0.8305, 0.6632, 0.9998], ["Ga", 0.8334, 0.1662, 0.0021], ["N", 0.1658, 0.6653, 0.0139], ["N", 0.3342, 0.0002, 0.0144], ["N", 0.1641, 0.1656, 0.0139], ["N", 0.3311, 0.4966, 0.0123], ["N", 0.4993, 0.8289, 0.0141], ["N", 0.4955, 0.3305, 0.0155], ["N", 0.6639, 0.6622, 0.0139], ["N", 0.8327, 0.9981, 0.0148], ["N", 0.666, 0.1664, 0.0151], ["N", 0.8302, 0.4972, 0.0143], ["N", 0.0022, 0.8318, 0.0131], ["N", 0.9991, 0.3346, 0.0149], ["Ga", 0.1667, 0.6666, 0.0578], ["Ga", 0.3334, 0.0004, 0.0582], ["Ga", 0.1664, 0.1671, 0.0577], ["Ga", 0.3335, 0.4993, 0.0568], ["Ga", 0.5001, 0.8321, 0.0579], ["Ga", 0.4993, 0.3335, 0.0583], ["Ga", 0.6657, 0.6654, 0.0574], ["Ga", 0.8331, 0.9993, 0.0583], ["Ga", 0.6666, 0.167, 0.0586], ["Ga", 0.8331, 0.4997, 0.058], ["Ga", 0.0004, 0.8331, 0.0575], ["Ga", 0.0005, 0.3341, 0.0582], ["N", 0.0, 0.5, 0.0725], ["N", 0.1667, 0.8333, 0.0725], ["N", 0.0, 0.0, 0.0725], ["N", 0.1667, 0.3333, 0.0725], ["N", 0.3333, 0.6667, 0.0725], ["N", 0.3333, 0.1667, 0.0725], ["N", 0.5, 0.5, 0.0725], ["N", 0.6667, 0.8333, 0.0725], ["N", 0.5, 0.0, 0.0725], ["N", 0.6667, 0.3333, 0.0725], ["N", 0.8333, 0.6667, 0.0725], ["N", 0.8333, 0.1667, 0.0725], ["Ga", 0.0, 0.5, 0.1163], ["Ga", 0.1667, 0.8333, 0.1163], ["Ga", 0.0, 0.0, 0.1163], ["Ga", 0.1667, 0.3333, 0.1163], ["Ga", 0.3333, 0.6667, 0.1163], ["Ga", 0.3333, 0.1667, 0.1163], ["Ga", 0.5, 0.5, 0.1163], ["Ga", 0.6667, 0.8333, 0.1163], ["Ga", 0.5, 0.0, 0.1163], ["Ga", 0.6667, 0.3333, 0.1163], ["Ga", 0.8333, 0.6667, 0.1163], ["Ga", 0.8333, 0.1667, 0.1163], ["N", 0.1667, 0.6667, 0.1307], ["N", 0.3333, 1.0, 0.1307], ["N", 0.1667, 0.1667, 0.1307], ["N", 0.3333, 0.5, 0.1307], ["N", 0.5, 0.8333, 0.1307], ["N", 0.5, 0.3333, 0.1307], ["N", 0.6667, 0.6667, 0.1307], ["N", 0.8333, 1.0, 0.1307], ["N", 0.6667, 0.1667, 0.1307], ["N", 0.8333, 0.5, 0.1307], ["N", 0.0, 0.8333, 0.1307], ["N", 1.0, 0.3333, 0.1307], ["Ga", 0.1667, 0.6667, 0.1745], ["Ga", 0.3333, 1.0, 0.1745], ["Ga", 0.1667, 0.1667, 0.1745], ["Ga", 0.3333, 0.5, 0.1745], ["Ga", 0.5, 0.8333, 0.1745], ["Ga", 0.5, 0.3333, 0.1745], ["Ga", 0.6667, 0.6667, 0.1745], ["Ga", 0.8333, 1.0, 0.1745], ["Ga", 0.6667, 0.1667, 0.1745], ["Ga", 0.8333, 0.5, 0.1745], ["Ga", 0.0, 0.8333, 0.1745], ["Ga", 1.0, 0.3333, 0.1745], ["N", 0.0, 0.5, 0.1889], ["N", 0.1667, 0.8333, 0.1889], ["N", 0.0, 0.0, 0.1889], ["N", 0.1667, 0.3333, 0.1889], ["N", 0.3333, 0.6667, 0.1889], ["N", 0.3333, 0.1667, 0.1889], ["N", 0.5, 0.5, 0.1889], ["N", 0.6667, 0.8333, 0.1889], ["N", 0.5, 0.0, 0.1889], ["N", 0.6667, 0.3333, 0.1889], ["N", 0.8333, 0.6667, 0.1889], ["N", 0.8333, 0.1667, 0.1889], ["Ga", 0.0, 0.5, 0.2327], ["Ga", 0.1667, 0.8333, 0.2327], ["Ga", 0.0, 0.0, 0.2327], ["Ga", 0.1667, 0.3333, 0.2327], ["Ga", 0.3333, 0.6667, 0.2327], ["Ga", 0.3333, 0.1667, 0.2327], ["Ga", 0.5, 0.5, 0.2327], ["Ga", 0.6667, 0.8333, 0.2327], ["Ga", 0.5, 0.0, 0.2327], ["Ga", 0.6667, 0.3333, 0.2327], ["Ga", 0.8333, 0.6667, 0.2327], ["Ga", 0.8333, 0.1667, 0.2327], ["N", 0.1667, 0.6667, 0.247], ["N", 0.3333, 1.0, 0.247], ["N", 0.1667, 0.1667, 0.247], ["N", 0.3333, 0.5, 0.247], ["N", 0.5, 0.8333, 0.247], ["N", 0.5, 0.3333, 0.247], ["N", 0.6667, 0.6667, 0.247], ["N", 0.8333, 1.0, 0.247], ["N", 0.6667, 0.1667, 0.247], ["N", 0.8333, 0.5, 0.247], ["N", 0.0, 0.8333, 0.247], ["N", 1.0, 0.3333, 0.247], ["H", 0.3333, 1.0, 0.2699], ["H", 0.1667, 0.1667, 0.2699], ["H", 0.3333, 0.5, 0.2699], ["H", 0.5, 0.8333, 0.2699], ["H", 0.6667, 0.6667, 0.2699], ["H", 0.6667, 0.1667, 0.2699], ["H", 0.8333, 0.5, 0.2699], ["H", 0.0, 0.8333, 0.2699], ["H", 1.0, 0.3333, 0.2699], ["O", 0.2978, 0.1326, 0.6704], ["Zr", 0.6917, 0.6998, 0.6953], ["O", 0.4844, 0.9781, 0.7923], ["O", 0.0042, 0.5303, 0.6701], ["O", 0.4309, 0.346, 0.9016], ["O", 0.1008, 0.613, 0.9057], ["O", 0.8086, 0.1427, 0.6701], ["Zr", 0.6597, 0.1671, 0.9359], ["O", 0.7573, 0.1511, 0.7725], ["Zr", 0.6698, 0.1663, 0.6985], ["O", 0.1808, 0.3961, 0.7918], ["O", 0.0226, 0.3085, 0.9015], ["Zr", 0.7656, 0.764, 0.9273], ["O", 0.9037, 0.5528, 0.7912], ["O", 0.3148, 0.6726, 0.9568], ["O", 0.6909, 0.009, 0.7198], ["O", 0.1484, 0.3752, 0.8478], ["Zr", 0.5613, 0.5206, 0.8778], ["O", 0.6063, 0.394, 0.7685], ["Zr", 0.0313, 0.2111, 0.8186], ["Zr", 0.3508, 0.4983, 0.6969], ["O", 0.8277, 0.7917, 0.8488], ["O", 0.1218, 0.1317, 0.909], ["Al", 0.3627, 0.8429, 0.9427], ["O", 0.88, 0.25, 0.8323], ["Zr", 0.8433, 0.2962, 0.8757], ["O", 0.5093, 0.9853, 0.9603], ["O", 0.3151, 0.6316, 0.669], ["O", 0.2004, 0.8335, 0.6702], ["O", 0.2179, 0.979, 0.8914], ["O", 0.3347, 0.8282, 0.7194], ["Zr", 0.2272, 0.3061, 0.8823], ["O", 0.2073, 0.5248, 0.7229], ["O", 0.5347, 0.6571, 0.8421], ["O", 0.3113, 0.6402, 0.8598], ["O", 0.4919, 0.1571, 0.9151], ["O", 0.6391, 0.8383, 0.7716], ["O", 0.2682, 0.3234, 0.7244], ["O", 0.3796, 0.3916, 0.8471], ["O", 0.5886, 0.7043, 0.8997], ["Zr", 0.1789, 0.6629, 0.6961], ["Zr", 0.5023, 0.9051, 0.7522], ["Zr", 0.1417, 0.6742, 0.8609], ["O", 0.8217, 0.1614, 0.961], ["O", 0.5023, 0.0457, 0.6693], ["O", 0.6564, 0.4784, 0.8434], ["Zr", 0.4199, 0.0588, 0.8741], ["O", 0.6445, 0.2621, 0.8075], ["Al", 0.4761, 0.3081, 0.9391], ["O", 0.6121, 0.9136, 0.8418], ["O", 0.4072, 0.174, 0.8446], ["O", 0.2064, 0.3319, 0.6687], ["O", 0.0255, 0.6346, 0.726], ["O", 0.797, 0.3715, 0.9126], ["Zr", 0.1134, 0.3356, 0.7495], ["Zr", 0.3229, 0.5189, 0.824], ["O", 0.7338, 0.5783, 0.9038], ["O", 0.0801, 0.1075, 0.8491], ["Zr", 0.6085, 0.5713, 0.7628], ["Zr", 0.3369, 0.9989, 0.6988], ["O", 0.8358, 0.6569, 0.9587], ["Zr", 0.4941, 0.7854, 0.875], ["O", 0.6255, 0.3058, 0.9606], ["O", 0.8334, 0.0201, 0.8088], ["O", 0.9427, 0.8989, 0.7704], ["O", 0.4964, 0.4603, 0.9574], ["O", 0.3345, 0.8782, 0.8453], ["O", 0.3222, 0.1633, 0.9582], ["Al", 0.3153, 0.8379, 0.8056], ["O", 0.6943, 0.8536, 0.6679], ["Zr", 0.0989, 0.6244, 0.7715], ["O", 0.519, 0.6215, 0.7245], ["Zr", 0.8427, 0.0008, 0.7571], ["O", 0.4523, 0.4886, 0.7924], ["O", 0.1688, 0.6438, 0.8155], ["O", 0.0438, 0.7817, 0.8486], ["O", 0.9983, 0.5114, 0.9583], ["O", 0.6936, 0.8298, 0.9592], ["O", 0.3021, 0.1729, 0.7897], ["Zr", 0.7054, 0.8123, 0.8182], ["O", 0.9892, 0.4149, 0.7617], ["O", 0.7663, 0.1191, 0.9055], ["O", 0.7399, 0.668, 0.7966], ["O", 0.0463, 0.1539, 0.7742], ["O", 0.0024, 0.0006, 0.958], ["Zr", 0.1484, 0.0068, 0.7698], ["O", 0.9306, 0.5107, 0.8571], ["Zr", 0.1646, 0.9961, 0.9347], ["Zr", 0.8512, 0.6181, 0.8306], ["O", 0.1951, 0.0316, 0.7244], ["O", 0.5016, 0.0866, 0.728], ["O", 0.642, 0.1589, 0.8612], ["O", 0.1822, 0.852, 0.7831], ["O", 0.9825, 0.0286, 0.6689], ["Zr", 0.8427, 0.5156, 0.6989], ["O", 0.9801, 0.1552, 0.7199], ["O", 0.119, 0.3211, 0.9577], ["O", 0.863, 0.9447, 0.902], ["O", 0.8208, 0.8782, 0.7173], ["O", 0.9816, 0.8026, 0.9137], ["Zr", 0.1618, 0.4909, 0.9322], ["O", 0.5169, 0.5376, 0.6691], ["O", 0.8188, 0.6516, 0.6691], ["O", 0.771, 0.3402, 0.725], ["O", 0.2961, 0.4834, 0.9047], ["O", 0.2161, 0.86, 0.9569], ["O", 0.7027, 0.343, 0.6707], ["Al", 0.8237, 0.0069, 0.6907], ["Zr", 0.6769, 0.0977, 0.8179], ["Zr", 0.4768, 0.3118, 0.8111], ["O", 0.7398, 0.5859, 0.7248], ["Zr", 0.9392, 0.1286, 0.9282], ["O", 0.4135, 0.8679, 0.9047], ["Zr", 0.1492, 0.1557, 0.6954], ["Zr", 0.7718, 0.3474, 0.7717], ["O", 0.3334, 0.7328, 0.7741], ["Zr", 0.9083, 0.5787, 0.9256], ["Zr", 0.0109, 0.9266, 0.8735]]}, "definitions": "The barrier for holes is the channel's valence edge less the insulator's, and that for electrons is the insulator's conduction edge less the channel's. By our own rule, the glass's valence edge passes over one filled level for every 20 anions, which in oxides usually puts it 0.2 to 0.7 eV under the highest, and with nitrogen can put it further. Its conduction edge passes over up to as many empty levels that are spread over fewer than ten atoms.", "run_times": ["r²SCAN and HSE06 on the channel's crystal (4 atoms): 11 s on 16 vCPUs (Intel Xeon).", "melt, quench and vibrations of the glass with PET-MAD, 6 runs (103 atoms): 2,084 to 2,220 s each on 4 vCPUs (AMD EPYC).", "r²SCAN relaxation of the glass in the DFT code, 6 runs (103 atoms): 127 to 911 s each on 16 vCPUs (AMD EPYC, Intel Xeon).", "levels of the glass in the DFT code, once with HSE06 and twice with dielectric-dependent PBE0, 6 runs (103 atoms): 203 to 425 s each on 16 vCPUs (AMD EPYC, Intel Xeon).", "melt and quench of the insulator on the channel with PET-MAD, 10 runs (286 atoms): 629 to 1,552 s each on 16 vCPUs (AMD EPYC, Intel Xeon).", "r²SCAN relaxation of the stack in the DFT code, 10 runs (376 atoms): 419 to 1,064 s each on 16 vCPUs (AMD EPYC, Intel Xeon)."]}